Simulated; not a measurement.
{"formula": "AlV2O4", "space_group": "I4_1/amd", "property": "magnetic ordering temperature, exchange couplings and magnons", "method": {"name": "r²SCAN linear response, with a classical Monte Carlo", "program": "The DFT code and UppASD 6.0.2", "known_error": "For each of ten metals of 3d elements in our tests, it gave too high an ordering temperature, by a factor of up to two, and for SrFeO₃ by four."}, "notes": ["The spins are turned slightly, with all the electrons free to relax, and the energy is mapped on E = −Σ J e·e over pairs of unit vectors, so a positive J favours parallel spins.", "The response is on a k-mesh of 216 points, with 152 empty bands and a smearing of 0.05 eV.", "The response leaves out the U with which the crystal was relaxed.", "The Curie–Weiss temperature is much rougher than an ordering temperature, and can have the wrong sign where couplings compete.", "A coupling's neighbours are the number of such pairs that an atom of its first site has, on average.", "The remaining notes are on the crystal's structure and ground state.", "r²SCAN+U can choose the wrong magnetic order, or give one to a crystal that really has none."], "caution": "Some of these results are doubtful; see the notes after them.", "values": {"neel_temperature_K": 625, "mean_field_temperature_K": 989, "curie_weiss_temperature_K": -618, "model_keeps_the_order": true, "magnon_bandwidth_meV": 279, "fastest_magnon_speed_km_per_s": 60, "slowest_magnon_speed_km_per_s": 43, "mean_spins_with_what_they_induce_μB": {"V": 2.3}, "chief_couplings": [{"pair": "V–V", "distance_Å": 2.9, "neighbours": 2, "spins": "parallel", "J_meV": 23.9}, {"pair": "V–V", "distance_Å": 2.93, "neighbours": 4, "spins": "opposed", "J_meV": -52.9}, {"pair": "V–V", "distance_Å": 5.05, "neighbours": 8, "spins": "opposed", "J_meV": 0.48}, {"pair": "V–V", "distance_Å": 5.81, "neighbours": 2, "spins": "parallel", "J_meV": -2.1}, {"pair": "V–V", "distance_Å": 5.81, "neighbours": 2, "spins": "parallel", "J_meV": 1.4}, {"pair": "V–V", "distance_Å": 5.87, "neighbours": 4, "spins": "parallel", "J_meV": 2.5}, {"pair": "V–V", "distance_Å": 5.87, "neighbours": 4, "spins": "parallel", "J_meV": -0.1}]}, "structure": {"origin_choice": 2, "cell": {"a": 5.807, "c": 8.38}, "sites": [["Al", "4a", 0, 0.75, 0.125], ["V", "8d", 0, 0, 0.5], ["O", "16h", 0, -0.0014, 0.2494]], "relaxed_in": "r²SCAN+U (U = 1 eV on V)", "starting_structure": "a calculated one from the Materials Project"}, "ground_state": {"method": "r²SCAN+U", "program": "dft", "energy_above_hull_meV_per_atom": 0, "magnetic_order": "antiferromagnetic"}, "notes_on_the_results": {"notes": ["An oxide or a halide without a gap is often a false metal, whose couplings can be far from the real crystal's.", "In this calculation it is a metal.", "All of one atom's couplings add up to: V +256 meV. In such a sum each counts as positive where it favours this order. The model fades them out between 7 and 14 Å, and each sum is of the faded ones, though the chief couplings are given whole. In the model, parallel spins lie 208 meV per spin above this order, with the structure held.", "In the model this order is stable against every small turn, so no spiral, canting or other order lies lower.", "The magnons are from linear spin-wave theory without anisotropy. The higher magnons would be broadened by the electrons' spin flips.", "The remaining notes are on the crystal's structure and ground state.", "The crystal comes out as a metal with its U, which suits insulators: a U favours moments, and an order of charges or orbitals that would open a gap can be missed."]}, "run_times": {"this_property": ["r²SCAN single point (14 atoms, 5×5×5 k-mesh, spin-polarised, light settings): 21 s on 4 vCPUs (Intel Xeon).", "r²SCAN single point with exchange couplings (14 atoms, 6×6×6 k-mesh, spin-polarised): 5.3 min on 16 vCPUs (Intel Xeon).", "UppASD, classical Heisenberg Monte Carlo temperature scan with the model's ground state and spin waves (4 spins and 644 couplings per cell, supercells of some thousands of spins): 25 s on 16 vCPUs (AMD EPYC).", "Together these used 93 vCPU-minutes."]}}